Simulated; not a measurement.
{"material": "amorphous SiO₂/largely crystalline HfO₂ with an oxide layer of 75% Ra and 25% Ta", "family": "dipole layers between amorphous silica and largely crystalline hafnia", "design": {"dopant": "Ra", "codopant": "Ta", "share": 25}, "added_cations_1e14_per_cm2": {"Ra": 5.44, "Ta": 1.81}, "method": "Learned potentials made this structure. NEP89 quenched the two films, and PET-MAD relaxed them, and then, with every mass set to 25 u, melted the middle of the stack at 5000 K, held it at 3200 K for 4.5 ps, cooled it to 1400 K in 9 ps and then to 100 K, and relaxed it. r²SCAN at 500 eV (PAW, Γ point, dipole correction) then relaxed it for up to 12 steps, towards 0.12 eV/Å. Atoms tagged 0 stayed where the potentials put them, and those tagged 2 moved as one body. The undoped stacks' and crystalline oxides' values were calculated beforehand in the DFT code, with the same PAW files. A threshold shift is the vacuum step of a blank, which is the same stack with a layer of HfO₂, less this stack's.", "check_against_measurements": "This method missed its check: for six elements, differences between mean shifts were 0.32 V off, where 0.25 was allowed and predicting no change gives 0.44. That supports a large change's direction, and not its size. The other quantities are unchecked. No measured shift was compared for Ra.", "limits": "There is no silicon channel, gate metal or fixed charge, and the layer was put at the interface by hand. The potentials have no explicit long-range electrostatics. PET-MAD's energies favour large dipoles more than r²SCAN's do, so it probably exaggerates differences between layers. The slab's free faces can set its gap. The melt's height is fixed by an assumed volume for each oxide, which the added thickness mostly repeats.", "note": "This is one small glass. Its step scatters from glass to glass by 0.6 to 1.2 V, depending on the layer, so only the mean of many is a prediction. A state's shares are as the DFT code divides it among the atoms, and another division would give other shares.", "zero_of_the_shifts": "The blank only adds HfO₂ to HfO₂, which should shift nothing, yet its vacuum step lies 0.26 ± 0.05 V from that of the stack with no layer, for an unknown cause. So the zero of these shifts is unsure by about that much, and those from the blank were mostly more negative than the measured ones.", "threshold_shift_of_all_cells_V": {"mean": -0.951, "standard_error": 0.089, "cells": 128, "mean_from_the_stack_with_no_layer": -0.686}, "r2SCAN": {"vacuum_step_hafnia_less_silica_eV": -1.568, "slab_gap_eV": 4.063, "highest_filled_state_shares": {"Si": 0.02, "O": 0.95, "Hf": 0.0, "Ra": 0.03, "Ta": 0.0}, "lowest_empty_state_shares": {"Si": 0.0, "O": 0.4, "Hf": 0.6, "Ra": 0.0, "Ta": 0.0}, "threshold_shift_V": -0.273, "largest_force_left_eV_per_angstrom": 0.103, "dopants": {"Ra": {"effective_coordination_number": 6.37, "oxygen_bond_angstrom": 2.826, "share_of_its_oxygens_on_Si": 0.48, "share_of_its_oxygens_on_Hf": 0.41}, "Ta": {"effective_coordination_number": 4.58, "oxygen_bond_angstrom": 1.92, "share_of_its_oxygens_on_Si": 0.2, "share_of_its_oxygens_on_Hf": 0.4}}, "Si_O_Si_bridges": 45, "oxygens_on_one_Si": 7, "O_O_bonds": 0}, "structure_from_the_learned_potentials": {"cell_angstrom": [10.5, 10.5, 30.0], "elements": "Si O O O O Si Si O O O Si O Si O O Si Si O Si Si O O O O O O O Si O O Si O O O O O O O Si O Si Si O O Si O Si O O O O Si O O O O Si O O O Si O O Si O O Si O O Si Si Si O O O O Hf O O Hf Hf O O O O O Hf O O O O O Hf O O O Hf O O O O O O Hf O O Hf Hf Hf O O O O O Hf O O Hf Hf Hf O O Hf O O Hf O O O O Hf Hf O O Hf O Hf O Hf Hf O Hf Hf O O O O O O Ra O Ta O O O Ra Ra Ra Ta O Ra Ra O", "tags": "1111101001001000110101010100110100111100100110101001001000011110010110111121112112111211121211222122111121221212211111122222212121221122221222221111111111111111111", "positions_angstrom": [[7.697, 1.34, 14.938], [8.627, 7.234, 13.012], [2.416, 9.12, 11.754], [0.094, 0.227, 11.985], [7.711, 1.314, 13.289], [1.683, 9.349, 5.878], [9.142, 6.856, 9.568], [3.358, 4.165, 8.474], [4.925, 0.256, 5.636], [8.404, 8.101, 10.329], [9.61, 0.079, 6.063], [5.833, 0.377, 8.103], [3.317, 2.43, 11.37], [0.012, 7.313, 8.755], [5.95, 8.423, 5.307], [5.747, 9.278, 8.373], [8.495, 2.534, 9.926], [3.362, 4.083, 11.813], [7.364, 8.308, 6.151], [9.003, 0.81, 12.273], [2.105, 6.207, 7.722], [9.794, 2.311, 12.714], [8.967, 1.576, 5.885], [1.72, 2.163, 11.436], [4.511, 8.769, 7.427], [5.501, 8.632, 9.846], [7.072, 8.589, 7.734], [4.584, 9.181, 5.833], [10.031, 3.056, 10.222], [9.032, 5.732, 10.778], [1.116, 0.447, 8.184], [4.245, 1.64, 12.373], [8.209, 4.13, 6.575], [3.106, 8.949, 5.155], [7.265, 4.95, 12.714], [2.298, 6.449, 12.657], [8.334, 1.18, 10.797], [8.451, 9.694, 12.444], [8.014, 2.541, 6.807], [8.266, 6.064, 8.475], [9.009, 8.277, 11.862], [0.682, 6.831, 7.35], [0.907, 7.991, 6.272], [0.1, 8.27, 11.457], [5.093, 7.114, 10.4], [1.533, 2.036, 8.168], [0.319, 2.925, 11.634], [8.243, 2.182, 8.379], [1.651, 5.336, 10.264], [2.145, 10.183, 7.19], [6.48, 2.259, 6.399], [0.96, 9.64, 11.173], [10.131, 0.107, 7.62], [10.202, 5.732, 6.694], [7.474, 2.81, 15.576], [7.892, 6.78, 5.982], [8.597, 5.654, 6.925], [3.987, 2.076, 7.208], [8.492, 9.428, 5.743], [6.343, 6.119, 10.562], [2.061, 5.102, 11.819], [3.903, 6.448, 9.562], [7.442, 3.678, 10.402], [5.31, 1.259, 6.84], [0.48, 10.253, 5.184], [3.676, 2.063, 9.829], [3.064, 2.584, 8.407], [1.202, 10.238, 9.669], [4.514, 7.504, 11.87], [2.675, 5.5, 9.042], [3.092, 7.898, 12.639], [7.531, 5.128, 11.127], [3.957, 9.626, 17.368], [3.648, 8.244, 20.931], [1.987, 9.44, 23.031], [6.722, 7.9, 14.776], [5.468, 0.271, 17.019], [8.679, 5.821, 15.478], [8.986, 9.44, 23.029], [3.723, 9.681, 19.435], [1.978, 7.127, 20.797], [3.737, 9.113, 24.844], [7.062, 9.577, 17.411], [9.237, 5.405, 19.07], [0.34, 0.31, 21.132], [1.983, 1.467, 22.829], [0.484, 4.486, 19.402], [0.264, 5.546, 21.204], [7.417, 2.73, 20.306], [5.486, 4.188, 23.03], [7.208, 5.611, 21.177], [8.987, 4.191, 23.033], [5.552, 7.022, 20.738], [3.377, 4.284, 17.404], [3.736, 1.42, 24.784], [0.235, 6.673, 24.794], [3.738, 0.052, 23.313], [1.858, 8.8, 19.145], [7.237, 6.671, 24.789], [1.988, 4.191, 23.028], [1.959, 5.957, 19.145], [7.356, 8.065, 20.869], [3.704, 0.605, 21.033], [5.674, 1.746, 20.721], [0.239, 3.862, 24.843], [5.344, 5.956, 19.006], [5.486, 7.967, 24.42], [0.235, 0.054, 23.314], [7.292, 9.494, 19.421], [7.235, 3.862, 24.845], [2.297, 1.097, 18.788], [0.236, 9.115, 24.843], [8.984, 1.468, 22.833], [3.748, 5.712, 21.193], [3.768, 4.768, 19.363], [5.872, 5.383, 15.148], [7.226, 0.272, 21.177], [8.923, 1.591, 20.755], [8.903, 6.687, 20.667], [8.986, 7.968, 24.42], [8.988, 6.719, 22.835], [3.738, 6.671, 24.792], [5.486, 2.716, 24.419], [5.484, 1.466, 22.833], [0.236, 1.421, 24.786], [1.885, 1.738, 20.686], [7.234, 9.113, 24.844], [5.444, 8.568, 19.349], [5.484, 6.714, 22.836], [10.48, 2.752, 20.38], [8.986, 2.716, 24.419], [1.985, 7.968, 24.423], [4.877, 3.19, 19.725], [0.127, 8.051, 21.031], [0.237, 5.306, 23.32], [5.487, 9.438, 23.027], [3.737, 5.305, 23.318], [7.237, 1.42, 24.79], [0.046, 9.419, 19.642], [7.237, 5.303, 23.318], [1.985, 6.719, 22.838], [1.986, 2.716, 24.415], [7.238, 0.054, 23.316], [3.736, 3.862, 24.843], [0.763, 4.326, 12.415], [0.823, 3.391, 17.709], [9.042, 8.238, 18.986], [9.055, 0.683, 15.452], [3.518, 8.392, 14.068], [4.787, 3.18, 14.452], [5.638, 0.555, 19.088], [7.348, 6.198, 14.273], [2.301, 3.558, 20.171], [9.022, 0.316, 19.209], [6.235, 0.538, 15.161], [8.978, 8.669, 15.995], [4.328, 7.221, 16.207], [5.69, 9.956, 12.67], [2.578, 2.552, 17.29], [4.45, 1.981, 16.963], [7.138, 4.141, 17.982], [10.205, 3.506, 15.119], [2.173, 2.387, 15.546]]}, "structure_after_r2SCAN": {"cell_angstrom": [10.5, 10.5, 30.0], "elements": "Si O O O O Si Si O O O Si O Si O O Si Si O Si Si O O O O O O O Si O O Si O O O O O O O Si O Si Si O O Si O Si O O O O Si O O O O Si O O O Si O O Si O O Si O O Si Si Si O O O O Hf O O Hf Hf O O O O O Hf O O O O O Hf O O O Hf O O O O O O Hf O O Hf Hf Hf O O O O O Hf O O Hf Hf Hf O O Hf O O Hf O O O O Hf Hf O O Hf O Hf O Hf Hf O Hf Hf O O O O O O Ra O Ta O O O Ra Ra Ra Ta O Ra Ra O", "tags": "1111101001001000110101010100110100111100100110101001001000011110010110111121112112111211121211222122111121221212211111122222212121221122221222221111111111111111111", "positions_angstrom": [[7.773, 1.49, 14.837], [8.618, 7.335, 12.953], [2.44, 9.177, 11.734], [0.132, 0.29, 12.028], [7.682, 1.449, 13.196], [1.683, 9.349, 5.878], [9.134, 6.87, 9.57], [3.358, 4.165, 8.474], [4.925, 0.256, 5.636], [8.418, 8.151, 10.288], [9.61, 0.079, 6.063], [5.833, 0.377, 8.103], [3.279, 2.501, 11.368], [0.012, 7.313, 8.755], [5.95, 8.423, 5.307], [5.747, 9.278, 8.373], [8.492, 2.597, 9.922], [3.345, 4.16, 11.783], [7.364, 8.308, 6.151], [9.024, 0.893, 12.255], [2.105, 6.207, 7.722], [9.796, 2.394, 12.69], [8.967, 1.576, 5.885], [1.678, 2.268, 11.367], [4.511, 8.769, 7.427], [5.497, 8.645, 9.843], [7.072, 8.589, 7.734], [4.584, 9.181, 5.833], [10.007, 3.181, 10.194], [9.006, 5.772, 10.798], [1.116, 0.447, 8.184], [4.171, 1.729, 12.402], [8.209, 4.13, 6.575], [3.106, 8.949, 5.155], [7.212, 5.079, 12.779], [2.269, 6.536, 12.589], [8.399, 1.222, 10.752], [8.444, 9.792, 12.397], [8.014, 2.541, 6.807], [8.266, 6.064, 8.475], [9.006, 8.384, 11.818], [0.682, 6.831, 7.35], [0.907, 7.991, 6.272], [0.1, 8.348, 11.454], [5.076, 7.144, 10.424], [1.533, 2.036, 8.168], [0.29, 3.036, 11.61], [8.243, 2.182, 8.379], [1.613, 5.35, 10.229], [2.145, 10.183, 7.19], [6.48, 2.259, 6.399], [0.978, 9.706, 11.191], [10.131, 0.107, 7.62], [10.202, 5.732, 6.694], [7.588, 2.918, 15.582], [7.892, 6.78, 5.982], [8.597, 5.654, 6.925], [3.987, 2.076, 7.208], [8.492, 9.428, 5.743], [6.327, 6.148, 10.565], [2.039, 5.171, 11.79], [3.884, 6.46, 9.595], [7.427, 3.714, 10.463], [5.31, 1.259, 6.84], [0.48, 10.253, 5.184], [3.671, 2.091, 9.838], [3.064, 2.584, 8.407], [1.204, 10.273, 9.671], [4.533, 7.554, 11.902], [2.675, 5.5, 9.042], [3.093, 7.958, 12.634], [7.509, 5.18, 11.184], [4.284, 10.197, 17.456], [3.989, 8.943, 21.002], [2.327, 10.22, 23.07], [6.866, 8.113, 14.842], [5.76, 0.858, 17.042], [8.787, 6.006, 15.538], [9.326, 10.22, 23.069], [4.076, 10.372, 19.508], [2.295, 7.851, 20.815], [4.077, 9.893, 24.883], [7.397, 10.227, 17.467], [9.545, 6.088, 19.104], [0.666, 1.036, 21.181], [2.323, 2.247, 22.869], [0.794, 5.187, 19.407], [0.61, 6.287, 21.237], [7.748, 3.423, 20.242], [5.826, 4.968, 23.069], [7.547, 6.347, 21.242], [9.327, 4.972, 23.072], [5.901, 7.723, 20.761], [3.691, 4.963, 17.461], [4.076, 2.201, 24.823], [0.575, 7.453, 24.834], [4.078, 0.832, 23.352], [2.204, 9.485, 19.272], [7.577, 7.452, 24.828], [2.328, 4.971, 23.068], [2.28, 6.665, 19.171], [7.723, 8.778, 20.881], [4.043, 1.327, 21.097], [6.022, 2.463, 20.72], [0.579, 4.642, 24.882], [5.649, 6.67, 19.024], [5.826, 8.747, 24.459], [0.576, 0.834, 23.354], [7.646, 10.209, 19.437], [7.575, 4.642, 24.884], [2.605, 1.777, 18.843], [0.576, 9.895, 24.882], [9.324, 2.248, 22.872], [4.086, 6.427, 21.237], [4.086, 5.471, 19.41], [6.005, 5.636, 15.282], [7.575, 1.008, 21.233], [9.25, 2.33, 20.777], [9.248, 7.39, 20.67], [9.326, 8.748, 24.46], [9.328, 7.499, 22.875], [4.078, 7.451, 24.831], [5.826, 3.496, 24.458], [5.824, 2.247, 22.873], [0.576, 2.201, 24.825], [2.209, 2.457, 20.717], [7.575, 9.893, 24.883], [5.798, 9.291, 19.459], [5.824, 7.495, 22.875], [10.816, 3.487, 20.453], [9.326, 3.496, 24.458], [2.326, 8.749, 24.463], [5.18, 3.878, 19.734], [0.442, 8.789, 21.083], [0.577, 6.086, 23.36], [5.827, 10.218, 23.067], [4.077, 6.085, 23.358], [7.577, 2.2, 24.83], [0.38, 10.134, 19.679], [7.577, 6.083, 23.357], [2.325, 7.499, 22.878], [2.327, 3.496, 24.455], [7.578, 0.834, 23.356], [4.076, 4.642, 24.883], [0.749, 4.411, 12.422], [1.125, 4.036, 17.769], [9.405, 8.937, 19.008], [9.193, 0.854, 15.216], [3.447, 8.45, 14.083], [5.07, 3.442, 14.235], [5.964, 1.246, 19.128], [7.452, 6.407, 14.336], [2.623, 4.274, 20.229], [9.366, 1.038, 19.254], [6.3, 0.729, 15.118], [9.191, 8.934, 16.026], [4.536, 7.664, 16.284], [5.679, 10.073, 12.684], [2.914, 3.223, 17.33], [4.747, 2.583, 16.985], [7.309, 4.749, 17.763], [10.326, 3.575, 15.156], [2.444, 2.981, 15.612]]}, "run_times": ["melt and quench of 2 cells with the learned potential PET-MAD, 64 runs (163 atoms): 2,093 to 5,482 s each on 4 vCPUs (AMD EPYC, Intel Xeon).", "r²SCAN relaxation, 128 runs (163 atoms): 359 to 2,235 s each on 16 vCPUs (AMD EPYC, Intel Xeon).", "HSE06 single point, 4 runs (163 atoms): 521 to 1,198 s each on 16 vCPUs (AMD EPYC, Intel Xeon)."]}